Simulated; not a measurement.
{"material": "A free film of anatase (I4₁/amd) TiO2 with (101) faces, 4 layers of cations thick, in a 2×1 cell, at its crystal's own lattice, with 2 × (O replaced by NH) on each face of the cell", "series": ["A free film of anatase (I4₁/amd) TiO2 with (101) faces, 4 layers of cations thick, in a 2×1 cell, at its crystal's own lattice, with both faces ended alike. What changes is the ending."], "method": "Plane-wave PAW DFT in VASP 6.6.1, with static nuclei and a 600 eV cutoff, on a neutral periodic film of Ti16O28N4H4 with 14 Å of vacuum and a dipole correction. It was cut from the crystal's r²SCAN+rVV10 structure (indexed on a cell of 3.775, 3.775 and 9.530 Å at 90.0°, 90.0° and 90.0°), with a face of 7.549 × 5.462 Å at 69.8°. Energies are on a 1×3 k-mesh that is shifted off Γ. Levels are on a 2×2 one with Γ, which can miss a band's edge, and so are HSE06's energies, as differences from r²SCAN+rVV10's. One-shot HSE06 is HSE06's energy and levels on r²SCAN+rVV10's orbitals, without self-consistency. There is no vibrational energy, substrate or electrode. The learned potential PET-MAD, with an electrostatic term of ours, relaxed 767 arrangements of a face on 2 cuts of the crystal, with the inside held, and then 59 whole films. With its steps, r²SCAN+rVV10 relaxed 6 structures, and this is the lowest that keeps the phase. The others ended +0.07, +0.10, +0.17, +0.25 and +0.31 eV from it. No larger cell was searched, and no other phase unless the film fell into it. Its cations were cut only as they can be in the face's smallest cell. Every atom was free, with no symmetry. The other functionals' values are single points on that structure and on its crystal's. By our own marks, a film keeps its phase if at most a twentieth of its middle layers' bonds break, as few are new, and as vectors they lie within 0.35 Å of the crystal's on average. A bond that moves by over 1.2 Å counts as broken.", "known_errors": ["We have no measured energy for this sort of ending.", "The crystals' ionisation energies in HSE06, one-shot or self-consistent, against 9 from photoemission on oxides and GaN: 7% off on average (our mark is 10%), and 3 are too large in size; the changes between them are 71% off (mark 50%), and 24 of 27 go the right way. This missed our marks.", "A search with twice the effort, from another seed, found a lower form, by over 0.02 J/m², in 3 of 34 films with an ending or moved ions that keep their phase. The largest gain was 0.09 J/m², or 8% of their mean surface energy.", "The records give the forms so found, but a film with no such start may have missed as much.", "With hydrogen on the faces, the levels depend on which of several nearly tied arrangements is lowest. In 33 of our first 94 watered films with several forms, those within 0.1 eV of each other differed by over 0.5 eV in the vacuum's step, and by up to 1.9 eV, or 30% of an ionisation energy.", "In PBEsol, Quantum ESPRESSO's energies for each area differ from VASP's by 1.1% on average, in 82 of our bare films.", "On average over the 83 of our bare TiO2 films that had both, one-shot HSE06 differs from self-consistent HSE06 by 1.2% in the energy for each area, -0.04 eV (-0.4%) in the ionisation energy and +0.40 eV (+10.1%) in the gap.", "All these functionals put the anatase, brookite and α-PbO₂-type crystals under rutile, but calorimetry has the first two 27 and 7 meV per cation over it (Ranade et al., 2002), so comparisons of TiO2's phases are biased against rutile."], "thickness_at_the_crystal's_density_nm": 1.4, "r²SCAN+rVV10_phase": "Of the 60 bonds that its middle has as cut, it has broken 0, and it has made 0 new. As vectors they lie 0.09 Å from the crystal's. The coordination there is 5.9. So it keeps its phase.", "energies": {"about": "The film's energy over that of its crystal and the gases, for the area of its two faces, so it's their mean. The cell takes up 4 NH3 and gives off 4 H2O, as free molecules at 0 K.", "surface_energy_J_per_m2": {"r²SCAN+rVV10": 1.601, "r²SCAN": 1.451, "PBEsol": 1.294, "LDA": 1.478, "one-shot HSE06": 1.294, "HSE06": 1.31, "spread_as_percent_of_the_main_value": 19}, "the_compound's_usual_phase": "rutile (P4₂/mnm)", "the_film's_energy_over_that_phase's_crystal_and_the_gases_meV_per_cation": {"r²SCAN+rVV10": 479.1, "r²SCAN": 395.5, "PBEsol": 327.2, "LDA": 410.3, "one-shot HSE06": 300.0, "HSE06": 303.9}, "its_own_crystal's_part_of_that_meV_per_cation": {"r²SCAN+rVV10": -4.3, "r²SCAN": -42.5, "PBEsol": -63.4, "LDA": -35.8, "one-shot HSE06": -90.5, "HSE06": -91.7}, "coverage": "5.17 × (O replaced by NH) per nm²", "energy_of_the_change_from_the_bare_film_eV": {"for": "each (O replaced by NH)", "r²SCAN+rVV10": 0.915, "r²SCAN": 0.947, "PBEsol": 0.857, "LDA": 0.841, "one-shot HSE06": 0.867, "HSE06": 0.873, "methods_agree_on_the_sign": "yes"}}, "r²SCAN+rVV10_stress": {"about": "The film's stress beyond its crystal's, as the mean of its two faces. It's positive where a face would shrink, and x is along the cell's first axis.", "surface_stress_N_per_m": {"xx": 2.02, "yy": 0.01, "xy": 0.03}}, "levels_eV": {"the_top's_vacuum_over_the_bottom's": {"r²SCAN+rVV10": -0.01, "r²SCAN": -0.01, "PBEsol": -0.01, "LDA": -0.01, "HSE06": -0.01}, "about_the_edges": "Against the vacuum beside each face. The film's own edges are its last filled and first empty levels, wherever in the film they lie. The crystal's edges are those of the bulk, placed by the mean potential at the middle layers' cations, so they leave out surface states and confinement.", "the_film's_own_edges": {"r²SCAN+rVV10": {"top": {"ionisation_energy": 6.23, "electron_affinity": 3.79}, "bottom": {"ionisation_energy": 6.23, "electron_affinity": 3.79}, "gap": 2.44}, "one-shot HSE06": {"top": {"ionisation_energy": 6.75, "electron_affinity": 2.98}, "bottom": {"ionisation_energy": 6.76, "electron_affinity": 2.99}, "gap": 3.77}, "HSE06": {"top": {"ionisation_energy": 6.78, "electron_affinity": 3.35}, "bottom": {"ionisation_energy": 6.79, "electron_affinity": 3.36}, "gap": 3.43}}, "the_crystal's_edges": {"r²SCAN+rVV10": {"top": {"ionisation_energy": 6.44, "electron_affinity": 3.9}, "bottom": {"ionisation_energy": 6.45, "electron_affinity": 3.9}, "gap": 2.54}, "one-shot HSE06": {"top": {"ionisation_energy": 7.14, "electron_affinity": 3.08}, "bottom": {"ionisation_energy": 7.15, "electron_affinity": 3.09}, "gap": 4.06}, "HSE06": {"top": {"ionisation_energy": 7.13, "electron_affinity": 3.46}, "bottom": {"ionisation_energy": 7.13, "electron_affinity": 3.47}, "gap": 3.66}}, "change_in_the_crystal's_ionisation_energy_from_the_bare_film_as_the_faces'_mean": {"r²SCAN+rVV10": -1.3, "one-shot HSE06": -1.3, "HSE06": -1.35, "methods_agree_on_the_sign": "yes"}}, "r²SCAN+rVV10_structure": {"about": "Coordinations are Hoppe's effective ones, with their weighted bond lengths. An anion's charge is Bader's, with its hydrogens'. A face's anions are those down to 1.2 Å under its outer layer of cations.", "space_group_within_0.05_A": "P-1", "its_cut_leaves_two_like_faces": true, "the_crystal": {"coordination": 6.0, "bond_A": 1.945, "bader_charge_e": 2.36, "anions": ["8 O on 3 cations at 1.95 Å, -1.18 e"]}, "layers_of_cations_from_the_top": {"coordination": [5.0, 5.9, 5.9, 5.0], "bond_A": [1.932, 1.947, 1.947, 1.932], "bader_charge_e": [2.26, 2.34, 2.34, 2.26]}, "spacings_between_them_A": [3.467, 3.492, 3.467], "their_changes_from_the_crystal's_percent": [-1.2, -0.5, -1.2], "each_face's_anions_and_any_foreign_ones_inside": {"top": ["1 N on 3 cations at 1.89 Å, -1.34 e", "1 NH2 on 2 cations at 2.13 Å, -0.53 e", "1 O on 2 cations at 1.84 Å, -1.07 e", "5 O on 3 cations at 1.97 Å, -1.21 e"], "bottom": ["1 N on 3 cations at 1.89 Å, -1.34 e", "1 NH2 on 2 cations at 2.13 Å, -0.53 e", "1 O on 2 cations at 1.84 Å, -1.07 e", "5 O on 3 cations at 1.97 Å, -1.21 e"]}, "cell_A": [[7.549, 0.0, 0.0], [1.887, 5.125, 0.0], [0.0, 0.0, 28.5]], "fractional_positions": {"H": "0.4296 0.8702 0.7547; 0.6497 0.8681 0.7531; 0.2420 0.5771 0.2469; 0.4622 0.5751 0.2453", "N": "0.5470 0.8306 0.7345; 0.5716 0.7105 0.6433; 0.3201 0.7348 0.3567; 0.3448 0.6147 0.2655", "O": "0.0421 0.8289 0.7255; 0.3936 0.4244 0.7030; 0.8987 0.4164 0.7024; 0.2194 0.1311 0.6775; 0.7182 0.1302 0.6769; 0.0778 0.7031 0.6416; 0.9665 0.1422 0.6041; 0.4625 0.1533 0.6038; 0.8217 0.7221 0.5707; 0.3191 0.7262 0.5695; 0.6439 0.4307 0.5519; 0.1437 0.4301 0.5518; 0.5006 0.0099 0.5200; 0.9977 0.0089 0.5196; 0.8940 0.4364 0.4804; 0.3912 0.4354 0.4800; 0.7480 0.0152 0.4481; 0.2477 0.0146 0.4481; 0.5726 0.7191 0.4305; 0.0701 0.7231 0.4293; 0.4292 0.2921 0.3962; 0.9252 0.3031 0.3959; 0.8139 0.7422 0.3584; 0.1735 0.3151 0.3231; 0.6723 0.3143 0.3225; 0.9930 0.0289 0.2976; 0.4981 0.0209 0.2970; 0.8496 0.6165 0.2745", "Ti": "0.1237 0.5177 0.6941; 0.6227 0.5044 0.6937; 0.9877 0.0595 0.6753; 0.4845 0.0621 0.6685; 0.5529 0.7912 0.5763; 0.0516 0.8009 0.5730; 0.9128 0.3564 0.5494; 0.4110 0.3601 0.5463; 0.4806 0.0852 0.4537; 0.9788 0.0889 0.4505; 0.8401 0.6444 0.4269; 0.3389 0.6541 0.4237; 0.4072 0.3832 0.3315; 0.9040 0.3858 0.3247; 0.2691 0.9408 0.3063; 0.7680 0.9276 0.3059"}}, "run_times": ["a crystal's r²SCAN+rVV10 relaxation in VASP, with steps from PET-MAD, 2 runs (6 atoms): 218 to 370 s each on 8 vCPUs (AMD EPYC, Intel Xeon).", "a search of the faces with the learned potential PET-MAD, 7 runs (24 to 52 atoms): 86 to 343 s each on 16 vCPUs (AMD EPYC, Intel Xeon).", "a film's r²SCAN+rVV10 relaxation in VASP, with steps from PET-MAD, 7 runs (24 to 52 atoms): 481 to 1,151 s each on 16 vCPUs (AMD EPYC, Intel Xeon).", "relaxations with the learned potential PET-MAD, 3 runs (24 to 52 atoms): 18 to 26 s each on 8 vCPUs (AMD EPYC, Intel Xeon).", "a film's single points in VASP, in r²SCAN+rVV10, r²SCAN, PBEsol and the LDA, with Bader's charges by critic2, 2 runs (24 to 52 atoms): 494 to 1,562 s each on 16 vCPUs (AMD EPYC, Intel Xeon).", "a film's one-shot HSE06 single point in VASP, after one in r²SCAN+rVV10, 2 runs (24 to 52 atoms): 247 to 1,053 s each on 16 vCPUs (AMD EPYC).", "a film's HSE06 single point in VASP, after one in r²SCAN+rVV10 (52 atoms): 7,965 s on 32 vCPUs (AMD EPYC).", "a crystal's single points in VASP, in r²SCAN+rVV10, r²SCAN, PBEsol and the LDA, with Bader's charges by critic2, 4 runs (6 to 12 atoms): 102 to 302 s each on 8 vCPUs (AMD EPYC, Intel Xeon).", "a crystal's one-shot HSE06 single point in VASP, after one in r²SCAN+rVV10, 4 runs (6 to 12 atoms): 72 to 351 s each on 8 vCPUs (AMD EPYC, Intel Xeon).", "a crystal's HSE06 single point in VASP, after one in r²SCAN+rVV10, 2 runs (6 to 12 atoms): 1,979 to 2,179 s each on 32 vCPUs (AMD EPYC).", "a crystal's HSE06 single point in VASP, after one in r²SCAN+rVV10, 2 runs (6 atoms): 1,172 to 1,306 s each on 16 vCPUs (AMD EPYC).", "a film's HSE06 single point in VASP, after one in r²SCAN+rVV10 (24 atoms): 4,934 s on 16 vCPUs (AMD EPYC).", "a molecule's r²SCAN+rVV10 relaxation in VASP, and its single points in the other functionals, 2 runs (3 to 4 atoms): 344 to 457 s each on 16 vCPUs (AMD EPYC, Intel Xeon)."]}